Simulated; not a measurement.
{"formula": "NiV2S6", "space_group": "C2/m", "property": "optical response and colour of a metal", "method": {"name": "r²SCAN+rVV10", "program": "dft", "known_error": "In our tests on 21 metals, its reflectance near 633 nm missed the measured one by 4 percentage points in the median, but by 19 to 28 in copper, TiN and AuAl₂, and in an earlier test by 38 in VN."}, "notes": ["The spectrum is that of independent particles, without local fields or spin–orbit coupling. The free electrons' damping isn't calculated, but taken as 0.1 eV. The transitions between bands are smeared by 0.1 eV, and their lifetimes, which would smooth peaks and dips, are left out.", "A reflectance is a flat surface's at normal incidence, and the colour is that of its mirror reflection in daylight. They and ε are means over polarisations. The film is free-standing and has that mean ε, and the sunlight is AM1.5G. The sphere is far smaller than the wavelength, and a value for a range is a mean over photon energy. The dip is the lowest clear local minimum from 390 to 750 nm, and its place is only rough.", "Local fields would change ε most for light polarised perpendicular to its layers.", "The lowest plasmon is taken as the first energy at which ε₁ rises through zero with an ε₂ under 2, or under 5 if that zero is sharp. The strongest peak of energy loss can lie far higher."], "values": {"unscreened_plasma_energy_of_free_electrons_eV": 2.14, "least_unscreened_plasma_energy_over_polarisations_eV": 0.43, "polarisation_of_plasmon_and_onset": "in the direction in which the crystal conducts best", "lowest_plasmon_eV": 7.47, "interband_onset_eV": null, "reflectance_percent": {"450 nm": 39, "550 nm": 39, "633 nm": 40, "650 nm": 40}, "permittivity_at_633_nm": {"ε1": 11, "ε2": 12}, "dip_in_reflectance": {"wavelength_nm": 520, "reflectance_percent": 37}, "interband_ε2": {"0.5 eV": 15, "0.75 eV": 8.6, "1 eV": 8.9, "1.25 eV": 6.2, "1.5 eV": 11, "2 eV": 12, "3 eV": 11, "5 eV": 8.6}, "colour_CIELAB": {"L*": 69, "a*": 2, "b*": 1, "C*": 3}, "sunlight_absorbed_by_an_opaque_piece_percent": 60, "daylight_through_a_10_nm_film_percent": 35, "width_of_hyperbolic_range_eV": 0.1, "absorption_of_a_small_sphere_in_water_um2_per_um3": {"400 to 700 nm": 10, "700 to 1350 nm": 4.1}, "mean_interband_ε2_from_800_to_2500_nm": 9.4}, "structure": {"cell": {"a": 11.747, "b": 3.086, "c": 9.548, "beta": 117.4}, "sites": [["Ni", "2a", 0, 0, 0], ["V", "4i", 0.3234, 0, 0.7112], ["S", "4i", 0.0078, 0, 0.2325], ["S", "4i", 0.2081, 0, 0.1248], ["S", "4i", 0.3337, 0, 0.4582]], "relaxed_in": "r²SCAN+rVV10", "starting_structure": "a calculated one from the Alexandria database"}, "ground_state": {"method": "r²SCAN+rVV10", "program": "dft", "energy_above_hull_meV_per_atom": 97, "magnetic_order": "none"}, "notes_on_the_results": {"notes": ["The free electrons' plasma energy is 2.14 eV (3.5 along b, 1.1 nearly perpendicular to the ab plane and 0.4 at 5° from a). The plasmon is given for light polarised in the direction in which the crystal conducts best. That polarisation's ε₁ first rises through zero at 1.02 eV, but with an ε₂ of 10 that is too damped to count as a plasmon. The lowest zero that is sharp, or has little loss, is the plasmon at 7.47 eV.", "Up to 8 eV, the mean ε₂ of the transitions between bands has local peaks of 16 at 0.6 eV, 13 at 2.1 eV and 14 at 3.5 eV. For light polarised in the direction in which the crystal conducts best, the ε₂ of the transitions between bands is already over 1 at 0.3 eV, the lowest energy that is looked at, so no onset is given. A clear window, in which it stays under 1 just above the plasmon, is looked for only where the plasmon lies under 5 eV.", "At 633 nm, by axis, ε is 7.5 + 12i along b, 12 + 11i perpendicular to the bc plane and 13 + 14i along c. Depending on the polarisation, the reflectance runs from 35 to 47%, a contrast of 13 points by the unrounded values.", "The absorption of a small sphere of it in water has no strong, clear peak between 0.5 and 5 eV, but rises to 50 μm² per μm³ by 5 eV. The sphere's plasmon needs ε₁ near −3.5 and a small ε₂.", "From 0.3 eV, the lowest energy that is looked at, to 0.40 eV the crystal is hyperbolic: ε₁ is negative for one polarisation and positive for another, and in both larger in size than ε₂. The loss matters least at 0.30 eV, where ε is −87 + 52i along b and 10 + 2.0i at 25° from a. Its upper end is set by the negative ε₁, and just beyond it ε is −33 + 35i along b."]}, "run_times": {"this_property": ["r²SCAN+rVV10 single point with independent-particle optics (9 atoms, 400 k-points, 102 bands, k·p interpolation between the k-points): 34 s on 16 vCPUs (AMD EPYC)."]}}